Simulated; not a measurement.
{"formula": "C4HN5", "space_group": "P2_1/c", "property": "relaxed structure and formation energy", "method": {"name": "r²SCAN+rVV10", "program": "dft", "known_error": "On molecular and organic crystals with hydrogen in our tests, none with a Hubbard U, it put 14 formation energies 0.1 eV per atom below their measured enthalpies, and made volumes 5% too small, on average. Its competing phases and elements may have used any of our builds. Put on one zero, their energies agreed within 0.13 meV per atom in nine of ten, but about one magnetic run in fifty ended in another state."}, "notes": ["A learned potential took the relaxation's first steps, and DFT finished it. No distortion of lower symmetry was looked for, except any that an order of spins or orbitals brings, so the crystal may be unstable against one.", "The hull is built from a list of measured and predicted phases of these elements, in the same method. Most of those were relaxed by a learned potential and then loosely by DFT, which in a few left the potential's cell as it was.", "The cohesive energy is relative to free atoms, and not to free molecules.", "An organic compound can lie far above the hull and still keep, since its bonds change only over high barriers.", "The groups are judged by their atoms' distances, and leave out bonds to metals.", "A label such as C1 counts that element's sites, in the structure's order.", "The formation energy is relative to graphite, H₂ molecules and N₂ molecules.", "Our list of phases has no other structure of this formula, so none was compared.", "In a crystal of molecules, the gap in r²SCAN+rVV10 was typically 35 to 45% narrower than by G₀W₀ in our tests."], "structure": {"cell": {"a": 5.981, "b": 10.77, "c": 7.503, "beta": 93.9}, "sites": [["C", "4e", 0.0213, 0.1514, 0.3195], ["C", "4e", 0.1801, 0.7074, 0.2491], ["C", "4e", 0.1972, 0.0955, 0.2319], ["C", "4e", 0.2278, 0.0811, 0.0484], ["H", "4e", 0.3504, 0.0689, 0.6281], ["N", "4e", 0.0732, 0.1439, 0.4957], ["N", "4e", 0.2519, 0.0704, 0.8978], ["N", "4e", 0.2672, 0.0869, 0.5071], ["N", "4e", 0.3456, 0.7475, 0.8045], ["N", "4e", 0.3506, 0.0552, 0.3568]], "relaxed_in": "r²SCAN+rVV10", "before_relaxation": {"source": "a measured one from the Crystallography Open Database", "space_group": "P2_1/c", "cell": {"a": 6.016, "b": 11.217, "c": 7.562, "beta": 94.21}, "sites": [["C", "4e", 0.0286, 0.1515, 0.3179], ["C", "4e", 0.1736, 0.7076, 0.2511], ["C", "4e", 0.1999, 0.0966, 0.2317], ["C", "4e", 0.2287, 0.0821, 0.0469], ["H", "4e", 0.348, 0.0666, 0.6204], ["N", "4e", 0.0788, 0.1443, 0.4933], ["N", "4e", 0.2508, 0.0708, 0.8988], ["N", "4e", 0.271, 0.0872, 0.5048], ["N", "4e", 0.336, 0.7482, 0.8048], ["N", "4e", 0.3526, 0.0558, 0.3543]]}}, "values": {"formation_energy_eV_per_atom": 0.377, "energy_above_hull_meV_per_atom": 453, "cohesive_energy_eV_per_atom": 5.34, "band_gap_eV": 4.19, "gap_is_direct": true, "least_direct_gap_eV": 4.19, "density_g_per_cm3": 1.64, "volume_Å3_per_atom": 12.06, "magnetic_order": "none", "covalent_groups_of_non_metals_per_formula_unit": {"C4HN5": 1}, "dimensions_of_bonding": 0, "is_polar": false, "nearest_neighbours_Å": {"H–N": 1.02, "C–N": 1.15, "N–N": 1.31}, "neighbours": {"C1 and C3": "1 N at 1.34 Å and 2 C at 1.41 Å", "C2 and C4": "1 N at 1.15 Å and 1 C at 1.41 Å (N–C–C 179 to 180°)", "H": "1 N at 1.02 Å, facing 1 N at 2.15 Å (N–H···N 133°)", "N1 and N5": "1 N at 1.31 Å and 1 C at 1.34 Å (N–N–C 104°)", "N2 and N4": "1 C at 1.15 Å", "N3": "1 H at 1.02 Å and 2 N at 1.31 Å (N–N–N 117°)"}, "lowest_mixture_of_other_formulas": [{"formula": "N2", "space_group": "P4_2/mnm", "share_of_atoms": 0.4, "formation_energy_eV_per_atom": -0.047, "structure_is_from": "the Materials Project"}, {"formula": "C", "share_of_atoms": 0.35}, {"formula": "C3H6N6", "space_group": "P2_1/c", "share_of_atoms": 0.25, "formation_energy_eV_per_atom": -0.23}], "energy_above_that_mixture_meV_per_atom": 453}, "measured": ["Measured at 200 K: a = 6.016 Å, b = 11.217 Å, c = 7.562 Å and β = 94.21° (Inorganic Chemistry, 2009; COD 4301451). The relaxed volume is 5.2% smaller. In the measured cell, the relaxed fractional coordinates put every atom within 0.07 Å of its measured place.", "Measured: volume 12.72 Å³/atom (200 K, diffraction).", "Measured: volume 12.52 Å³/atom (110 K, diffraction)."], "notes_on_the_results": {"notes": ["Its volume ends 5% smaller than in the measured structure from which it began. The calculation leaves out thermal and zero-point expansion.", "The strongest bonds, judged by their lengths, form separate C₄HN₅ groups, and the shortest contact between those is H–N at 2.15 Å. Between atoms other than H it is N–N at 2.88 Å.", "The relaxed crystal is itself among the listed phases, and the Materials Project or the COD lists a sample in its space group.", "No moments survive from a start with parallel spins.", "The band gap is direct, at the zone-boundary point k = (0.5, 0, 0). Here k is in the reciprocal axes of the conventional cell."]}, "run_times": {"relaxation_and_ground_state": ["The learned potential PET-MAD, first guess at the structure, which DFT may not use (40 atoms): 15 s on 4 vCPUs (AMD EPYC).", "r²SCAN+rVV10 single point (40 atoms, 24 k-points, spin-polarised): 11 s on 16 vCPUs (AMD EPYC).", "r²SCAN+rVV10 relaxation, 3 runs (40 atoms): from 11 s (24 k-points, 2 steps) to 35 s (24 k-points, 12 steps) on 16 vCPUs, summing to 62 s.", "r²SCAN+rVV10 single point with band energies, 2 runs (40 atoms, 24 k-points): 6 s (bands at 6 k-points) and 19 s (bands at 80 k-points) on 16 vCPUs (AMD EPYC).", "Together these used 27 vCPU-minutes."]}}